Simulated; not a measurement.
{"material": "Al0.83Sc0.17N with La on 2.08% of the cation sites, stress-free", "series": ["Wurtzites with 1 La on cation sites, in a cell of 48 formula units, stress-free: the host changes", "Al0.83Sc0.17N with 1 X on cation sites, in a cell of 48 formula units, stress-free: the element X changes", "Al0.83Sc0.17N with n La on cation sites, in a cell of 48 formula units, stress-free: the number n changes"], "method": "Plane-wave PAW DFT in our DFT code, with static nuclei, in a neutral periodic cell of 48 formula units, Al39Sc8LaN48. Structures were searched with the learned potential PET-MAD, which also proposed the steps, and relaxed on r²SCAN+rVV10's forces at the k-point (¼, ¼, ¼). Values in r²SCAN, PBEsol and LDA are each relaxed again in that functional, on its own lattice, and HSE06's are single points on the r²SCAN+rVV10 structures. Energies, gaps and charges are taken on four k-points that include Γ, after a search for lower electronic states, which also tries spin in the main method, and in the others if the gap is narrow. A gap is between the last filled and the first empty level there, a defect's included. The smooth cutoff is centred at 570 eV, or 510 eV in HSE06. The cell's size and c/a are free, and it keeps its hexagonal or cubic shape. The cations are in one fixed quasi-random arrangement. Coordinations are Hoppe's effective ones, with their weighted bond lengths. The layered structure is the wurtzite's own cell, relaxed with each column's mean buckling held at zero, so it needn't be a minimum. Rock salt and zinc blende have a quasi-random arrangement of their own. Two cells' levels are lined up by the mean electrostatic potential at their N atoms. There is no vibrational, surface or interface energy.", "known_errors": ["The checks against measurements give mean differences, for r²SCAN+rVV10 unless another method is named. Our marks were set beforehand. A value's is in brackets, and changes between compositions or stresses have to be within 50% of their size, with 80% going the right way.", "The lattice constant a, against AlScN and GaScN films: 0.8% off on 13 values (mark 1%); the changes are 31% off; 9 of 9 go the right way. This met our marks.", "The ratio c/a, against AlScN, AlBN, GaScN and ZnMgO films: 0.9% off on 20 values (mark 1.5%); the changes are 33% off; 12 of 12 go the right way. This met our marks.", "The HSE06 gap, against AlScN, AlBN, AlYN and ZnMgO films: 12% off on 13 values (mark 10%); the changes are 39% off; 7 of 8 go the right way. This missed our marks.", "The dopant's share past which rock salt is lower than wurtzite, against where it first appears in films: 33% off on 4 values (mark 25%). This missed our marks. It's 49% against 35 to 40% in AlScN, 37% against 58% in ZnMgO, and 19% against 30% in AlCrN.", "Other dopants weren't checked, nor the effects of vacancies or strain.", "VASP's r²SCAN+rVV10 differs by 1% on 7 energies (of 339 meV per formula unit on average).", "In undoped crystals, on 33 energies (of 350 meV per formula unit on average), the differences from the RPA are 3% for r²SCAN+rVV10, 5% for r²SCAN, 9% for PBEsol, 6% for LDA and 4% for HSE06.", "A doped cell's stress-free phases are searched twice, the second time harder. So a lower form may remain.", "Another quasi-random arrangement of the dopants changed 36 energies between phases by 5% on average, and 27 meV per formula unit at most."], "energy_over_the_wurtzite_phase_meV_per_formula_unit": {"layered hexagonal (held flat)": {"r²SCAN+rVV10": 170.5, "r²SCAN": 180.5, "PBEsol": 128.7, "LDA": 123.8, "HSE06": 166.0, "methods_agree_on_the_sign": "yes"}, "rock salt": {"r²SCAN+rVV10": 273.3, "r²SCAN": 316.1, "PBEsol": 179.7, "LDA": 165.3, "HSE06": 271.5, "methods_agree_on_the_sign": "yes"}, "zinc blende": {"r²SCAN+rVV10": 74.8, "r²SCAN": 74.5, "PBEsol": 70.3, "LDA": 72.1, "HSE06": 78.8, "methods_agree_on_the_sign": "yes"}}, "lowest_of_these": {"r²SCAN+rVV10": "wurtzite", "r²SCAN": "wurtzite", "PBEsol": "wurtzite", "LDA": "wurtzite", "HSE06": "wurtzite"}, "changes": {"from": "AlN with Sc on 16.7% of the cation sites, stress-free", "the layered hexagonal (held flat) phase's energy over the wurtzite phase's, in meV per formula unit": {"r²SCAN+rVV10": 27.8, "r²SCAN": 27.2, "PBEsol": 23.4, "LDA": 25.8, "HSE06": 25.4, "methods_agree_on_the_sign": "yes"}, "the rock salt phase's energy over the wurtzite phase's, in meV per formula unit": {"r²SCAN+rVV10": 66.9, "r²SCAN": 66.0, "PBEsol": 61.3, "LDA": 65.7, "HSE06": 67.2, "methods_agree_on_the_sign": "yes"}, "the zinc blende phase's energy over the wurtzite phase's, in meV per formula unit": {"r²SCAN+rVV10": -1.3, "r²SCAN": -1.3, "PBEsol": -0.4, "LDA": -0.5, "HSE06": -1.5, "methods_agree_on_the_sign": "too close to tell"}, "the wurtzite phase's gap, in eV": {"r²SCAN+rVV10": -0.5, "r²SCAN": -0.5, "PBEsol": -0.47, "LDA": -0.43, "HSE06": -0.52, "methods_agree_on_the_sign": "yes"}, "the wurtzite phase's last filled and first empty levels, in eV": {"HSE06": [0.27, -0.26]}}, "phases": {"wurtzite": {"search": "PET-MAD relaxed 51 starts, of which 51 kept this phase, and r²SCAN+rVV10 refined 2.", "r²SCAN+rVV10": {"a_A": 3.194, "c_A": 5.039, "c_over_a": 1.578, "mean_u": 0.3861, "least_and_most_buckling_of_a_column_A": [0.35, 0.66], "volume_per_cation_site_A3": 22.26, "by_element": {"Al": {"coordination": 4.0, "bond_A": 1.903, "bader_charge_e": 2.5}, "La": {"coordination": 4.0, "bond_A": 2.285, "bader_charge_e": 1.77}, "Sc": {"coordination": 4.0, "bond_A": 2.064, "bader_charge_e": 1.88}, "N": {"coordination": 3.8, "bond_A": 1.921, "bader_charge_e": -2.38}}}, "r²SCAN": {"a_A": 3.198, "c_A": 5.049}, "PBEsol": {"a_A": 3.201, "c_A": 5.036}, "LDA": {"a_A": 3.176, "c_A": 4.993}, "gap_eV": {"r²SCAN+rVV10": 3.76, "r²SCAN": 3.78, "PBEsol": 3.27, "LDA": 3.3, "HSE06": 4.64}}, "layered hexagonal (held flat)": {"r²SCAN+rVV10": {"a_A": 3.382, "c_A": 4.256, "c_over_a": 1.259, "mean_u": 0.5, "least_and_most_buckling_of_a_column_A": [0.0, 0.0], "volume_per_cation_site_A3": 21.07, "by_element": {"Al": {"coordination": 4.5, "bond_A": 1.965, "bader_charge_e": 2.51}, "La": {"coordination": 4.9, "bond_A": 2.281, "bader_charge_e": 1.75}, "Sc": {"coordination": 4.8, "bond_A": 2.093, "bader_charge_e": 1.88}, "N": {"coordination": 4.5, "bond_A": 1.984, "bader_charge_e": -2.39}}}, "r²SCAN": {"a_A": 3.385, "c_A": 4.264}, "PBEsol": {"a_A": 3.39, "c_A": 4.248}, "LDA": {"a_A": 3.365, "c_A": 4.208}, "gap_eV": {"r²SCAN+rVV10": 2.55, "r²SCAN": 2.57, "PBEsol": 2.14, "LDA": 2.1, "HSE06": 3.42}, "last_filled_and_first_empty_levels'_shifts_from_the_wurtzite_phase_eV": {"HSE06": [1.06, -0.17]}}, "rock salt": {"search": "PET-MAD relaxed 51 starts, of which 51 kept this phase, and r²SCAN+rVV10 refined 3.", "r²SCAN+rVV10": {"a_A": 4.168, "volume_per_cation_site_A3": 18.1, "by_element": {"Al": {"coordination": 5.8, "bond_A": 2.049, "bader_charge_e": 2.53}, "Sc": {"coordination": 5.8, "bond_A": 2.148, "bader_charge_e": 1.89}, "La": {"coordination": 5.9, "bond_A": 2.29, "bader_charge_e": 1.74}, "N": {"coordination": 5.7, "bond_A": 2.064, "bader_charge_e": -2.41}}}, "r²SCAN": {"a_A": 4.173}, "PBEsol": {"a_A": 4.171}, "LDA": {"a_A": 4.136}, "gap_eV": {"r²SCAN+rVV10": 1.82, "r²SCAN": 1.86, "PBEsol": 1.36, "LDA": 1.3, "HSE06": 2.72}, "last_filled_and_first_empty_levels'_shifts_from_the_wurtzite_phase_eV": {"HSE06": [1.32, -0.59]}}, "zinc blende": {"search": "PET-MAD relaxed 51 starts, of which 51 kept this phase, and r²SCAN+rVV10 refined 2.", "r²SCAN+rVV10": {"a_A": 4.472, "volume_per_cation_site_A3": 22.37, "by_element": {"Al": {"coordination": 4.0, "bond_A": 1.905, "bader_charge_e": 2.49}, "Sc": {"coordination": 4.0, "bond_A": 2.064, "bader_charge_e": 1.86}, "La": {"coordination": 4.0, "bond_A": 2.292, "bader_charge_e": 1.76}, "N": {"coordination": 3.8, "bond_A": 1.924, "bader_charge_e": -2.37}}}, "r²SCAN": {"a_A": 4.478}, "PBEsol": {"a_A": 4.478}, "LDA": {"a_A": 4.442}, "gap_eV": {"r²SCAN+rVV10": 3.02, "r²SCAN": 3.05, "PBEsol": 2.53, "LDA": 2.53, "HSE06": 3.78}, "last_filled_and_first_empty_levels'_shifts_from_the_wurtzite_phase_eV": {"HSE06": [0.09, -0.77]}}}, "r²SCAN+rVV10_structure_of_the_wurtzite_phase": {"cell_A": [[9.581, 0.0, 0.0], [0.0, 11.064, 0.0], [0.0, 0.0, 10.078]], "fractional_positions": {"Al": "0.0021 0.0019 0.0010; 0.1662 0.2463 0.9995; 0.9998 0.1624 0.2494; 0.1631 0.4008 0.2477; 0.9956 0.9997 0.4998; 0.1607 0.2494 0.5002; 0.9988 0.1664 0.7500; 0.1651 0.4087 0.7533; 0.0032 0.4935 0.9890; 0.1671 0.7566 0.9911; 0.1658 0.9264 0.2472; 0.9963 0.4947 0.5185; 0.1617 0.7563 0.5163; 0.9977 0.6664 0.7485; 0.1626 0.9245 0.7546; 0.3312 0.0010 0.0023; 0.4998 0.2509 0.0023; 0.3345 0.1713 0.2484; 0.5028 0.4094 0.2502; 0.5043 0.2474 0.4980; 0.3323 0.1628 0.7514; 0.3306 0.4929 0.0080; 0.4986 0.7522 0.9969; 0.5027 0.9246 0.2522; 0.5073 0.7542 0.5048; 0.4999 0.9192 0.7492; 0.8334 0.2487 0.9969; 0.6662 0.1646 0.2537; 0.6718 0.9996 0.5023; 0.8342 0.2489 0.5039; 0.6677 0.1656 0.7475; 0.8341 0.4148 0.7540; 0.6639 0.4994 0.9974; 0.8351 0.7538 0.9896; 0.8311 0.9256 0.2520; 0.6746 0.5012 0.5053; 0.8317 0.7515 0.5174; 0.6712 0.6701 0.7534; 0.8383 0.9195 0.7495", "La": "0.0019 0.6666 0.2552", "Sc": "0.3313 0.0016 0.4916; 0.5013 0.4109 0.7454; 0.3360 0.6738 0.2386; 0.3290 0.4968 0.4836; 0.3337 0.6670 0.7483; 0.6676 0.0003 0.9953; 0.8321 0.4059 0.2451; 0.6640 0.6736 0.2440", "N": "0.9989 0.0018 0.1912; 0.1659 0.2401 0.1887; 0.9974 0.1642 0.4409; 0.1442 0.4095 0.4364; 0.9995 0.0039 0.6889; 0.1653 0.2453 0.6912; 0.9998 0.1668 0.9396; 0.1707 0.4101 0.9405; 0.0108 0.4742 0.1715; 0.1793 0.7757 0.1732; 0.9986 0.6633 0.4889; 0.1495 0.9108 0.4357; 0.0014 0.4945 0.7066; 0.1559 0.7619 0.7035; 0.0016 0.6643 0.9447; 0.1663 0.9239 0.9418; 0.3355 0.0068 0.1987; 0.5029 0.2465 0.1923; 0.3318 0.1836 0.4362; 0.5191 0.4110 0.4424; 0.3310 0.9987 0.6974; 0.4991 0.2327 0.6850; 0.3346 0.1664 0.9430; 0.4964 0.4161 0.9515; 0.3304 0.4830 0.2031; 0.5006 0.7704 0.1817; 0.3315 0.6843 0.4543; 0.5146 0.9143 0.4406; 0.3200 0.4911 0.6872; 0.5142 0.7572 0.6920; 0.3331 0.6608 0.9593; 0.4862 0.9127 0.9364; 0.6654 0.0049 0.2017; 0.8320 0.2306 0.1852; 0.6704 0.1650 0.4441; 0.8356 0.4157 0.4547; 0.6700 0.0000 0.6957; 0.8333 0.2496 0.6932; 0.6648 0.1794 0.9347; 0.8307 0.4153 0.9434; 0.6553 0.4960 0.1836; 0.8211 0.7749 0.1729; 0.6715 0.6670 0.4533; 0.8340 0.9137 0.4447; 0.6797 0.5072 0.6941; 0.8330 0.7542 0.7039; 0.6654 0.6673 0.9434; 0.8485 0.9161 0.9340"}}, "run_times": ["one phase's search with PET-MAD, and its r²SCAN+rVV10 relaxations in our DFT code, 6 runs (96 atoms): 96 to 249 s each on 8 vCPUs (AMD EPYC).", "one route's r²SCAN+rVV10 relaxations and elastic bands in our DFT code, with starts and steps from PET-MAD (96 atoms): 1,088 s on 8 vCPUs (AMD EPYC).", "r²SCAN+rVV10 single points in our DFT code, with a search for lower electronic states and Bader charges (96 atoms): 420 s on 16 vCPUs (AMD EPYC).", "the phases, bands and saddle relaxed again in r²SCAN, in our DFT code, with steps from PET-MAD (96 atoms): 406 s on 8 vCPUs (AMD EPYC).", "r²SCAN single points in our DFT code, with a search for lower electronic states (96 atoms): 131 s on 16 vCPUs (AMD EPYC).", "the phases, bands and saddle relaxed again in PBEsol, in our DFT code, with steps from PET-MAD (96 atoms): 536 s on 8 vCPUs (AMD EPYC).", "PBEsol single points in our DFT code, with a search for lower electronic states (96 atoms): 50 s on 16 vCPUs (AMD EPYC).", "the phases, bands and saddle relaxed again in LDA, in our DFT code, with steps from PET-MAD (96 atoms): 557 s on 8 vCPUs (AMD EPYC).", "LDA single points in our DFT code, with a search for lower electronic states (96 atoms): 36 s on 16 vCPUs (AMD EPYC).", "HSE06 single points in our DFT code, with a search for lower electronic states (96 atoms): 45 s on one H200."]}